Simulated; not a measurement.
{"formula": "Mg3MoO6", "space_group": "R-3", "property": "lattice thermal conductivity", "of": {"temperature_K": 300}, "method": {"name": "the phonons' Boltzmann equation with three-phonon, four-phonon and isotope scattering, and wave-like tunnelling between branches, on forces from r²SCAN", "program": "The DFT code, phono3py 4.13 and FourPhonon 1.3, with our own scripts for the force constants", "known_error": "In our test of r²SCAN near 300 K on 7 crystals with such strongly damped phonons, it was typically a factor of 1.4 from the measured value, and mostly too low."}, "notes": ["The crystal is taken as perfectly ordered, and any mixing of its elements on one kind of site, as in a solid solution, would usually lower the conductivity, and greatly if their masses differ widely.", "The conductivity is a mean over directions, for the perfect lattice as it is at 0 K, whether or not that survives to this temperature.", "The force constants were fitted to the forces in 70 randomly displaced supercells, with Born charges found by perturbation theory with r²SCAN.", "The strongest bonds set the cubic forces' share, which says little of a loosely held atom.", "The carriers' medians are weighted by the heat that each mode carries, and that of the free path needn't be the product of the other two. These medians follow whichever modes still carry the heat, so more scattering can raise them.", "Branches are counted from the lowest at each wavevector.", "The phonons' mesh has 375 wavevectors, and a listed mode's share of the heat is that of all its equivalent wavevectors together. The modes nearest Γ also stand for the longer waves that the mesh misses, so their shares, and those of the lowest frequencies, depend on the mesh.", "Tunnelling between branches is in the conductivity, and is left out of the shares of the heat and of the medians.", "The grains' walls are taken to scatter every phonon. The values by axis within one grain have the bulk crystal's tunnelling.", "An element's sites are numbered in the order in which the structure lists them.", "Wavevectors q are in the reciprocal axes of the conventional cell.", "The remaining notes are on the crystal's structure and ground state.", "The gap in r²SCAN is typically 20 to 30% too narrow, by our tests."], "caution": "Some of these results are doubtful; see the notes after them.", "structure": {"cell": {"a": 8.607, "c": 10.115}, "sites": [["Mg", "18f", 0.0429, 0.2701, 0.2063], ["Mo", "3a", 0, 0, 0], ["Mo", "3b", 0, 0, 0.5], ["O", "18f", 0.0214, 0.1865, 0.8861], ["O", "18f", 0.0241, 0.1975, 0.3971]], "relaxed_in": "r²SCAN", "starting_structure": "a calculated one from the Alexandria database"}, "values": {"conductivity_W_per_m_K": 3.3, "conductivity_by_axis_W_per_m_K": {"a": 3.4, "b": 3.4, "c": 3.0}, "isotopically_pure_conductivity_W_per_m_K": 3.3, "conductivity_in_100_nm_grains_W_per_m_K": 2.7, "conductivity_by_axis_within_one_100_nm_grain_W_per_m_K": {"a": 2.9, "b": 2.9, "c": 2.4}, "frequency_below_which_heat_is_carried_in_100_nm_grains_cm-1": {"50%": 83, "90%": 305}, "percent_of_heat_by_the_lowest_three_branches_in_100_nm_grains": 66, "lattice_thermal_diffusivity_mm2_per_s": 1.1, "isochoric_heat_capacity_MJ_per_m3_K": 2.86, "heat_carriers": {"median_free_path_nm": 21, "median_speed_km_per_s": 3.9, "median_lifetime_ps": 4.2, "percent_of_heat_capacity_that_carries_half_the_heat": 0.38}, "frequency_below_which_heat_is_carried_cm-1": {"50%": 69, "90%": 259}, "percent_of_heat_by_frequency_cm-1": {"0 to 50": 34, "50 to 100": 37, "100 to 150": 11, "150 to 200": 5, "200 to 250": 3, "250 to 300": 3, "300 to 350": 2, "350 to 400": 2, "over 400": 4}, "percent_of_heat_by_branch": {"1": 20, "2": 33, "3": 21, "4": 3, "5": 4, "6": 3, "7 to 60": 16}, "modes_that_carry_the_most_heat": [{"branch": 2, "at": "q = (1/5, 0, 0)", "equivalent_wavevectors": 6, "frequency_cm-1": 43, "speed_km_per_s": 4.6, "lifetime_ps": 20, "percent_of_heat": 11.0}, {"branch": 3, "at": "q = (1/5, 0, 0)", "equivalent_wavevectors": 6, "frequency_cm-1": 70, "speed_km_per_s": 7.4, "lifetime_ps": 5.4, "percent_of_heat": 7.5}, {"branch": 3, "at": "q = (0, 1/5, 1/5)", "equivalent_wavevectors": 6, "frequency_cm-1": 87, "speed_km_per_s": 7.4, "lifetime_ps": 4.3, "percent_of_heat": 4.7}, {"branch": 2, "at": "q = (0, 0, 1/5)", "equivalent_wavevectors": 2, "frequency_cm-1": 29, "speed_km_per_s": 4.3, "lifetime_ps": 32, "percent_of_heat": 3.6}, {"branch": 1, "at": "q = (0, 0, 1/5)", "equivalent_wavevectors": 2, "frequency_cm-1": 29, "speed_km_per_s": 4.3, "lifetime_ps": 32, "percent_of_heat": 3.6}, {"branch": 1, "at": "q = (1/5, 0, 1/5)", "equivalent_wavevectors": 6, "frequency_cm-1": 44, "speed_km_per_s": 3.9, "lifetime_ps": 11, "percent_of_heat": 3.4}, {"branch": 3, "at": "q = (1/5, 0, 1/5)", "equivalent_wavevectors": 6, "frequency_cm-1": 83, "speed_km_per_s": 7.1, "lifetime_ps": 3.0, "percent_of_heat": 3.1}, {"branch": 2, "at": "q = (1/5, 0, 1/5)", "equivalent_wavevectors": 6, "frequency_cm-1": 49, "speed_km_per_s": 4.7, "lifetime_ps": 6.8, "percent_of_heat": 3.0}], "heat_capacity_weighted_anharmonic_linewidth_percent_of_frequency": 4.8, "cubic_forces_at_classical_thermal_displacements_percent_of_harmonic": 16, "four_phonon_percent_of_heat_carrying_phonons_scattering": 8, "tunnelling_percent_of_conductivity": 28}, "ground_state": {"method": "r²SCAN", "program": "dft", "energy_above_hull_meV_per_atom": 61, "magnetic_order": "none"}, "notes_on_the_results": {"notes": ["The conductivity would be 7% higher without four-phonon scattering, and unchanged in the relaxation-time approximation.", "Our own correction for the longest sound waves, which phono3py's mesh samples poorly, gives 14% of the conductivity.", "Tunnelling isn't calculated again for the mean values without four-phonon scattering, with one isotope of each element and in grains, but is held at 0.92 W/(m K).", "By the fitted force constants, the lowest optical mode at Γ is 111 cm⁻¹, with 50% of its kinetic energy on Mo (26% on Mo2 and 24% on Mo1), 28% on Mg and 22% on O (12% on O1); and the lowest mode of the waves that double the cell, at q = (0, 1/2, 1), is 80 cm⁻¹, with 57% of its kinetic energy on Mo (41% on Mo2 and 16% on Mo1), 27% on Mg and 16% on O (11% on O2).", "At 300 K its phonons are strongly damped. Heat then also shifts their frequencies, which is left out, and can change the value by a third or more.", "A separate calculation of its harmonic spectrum, by frozen waves, found no imaginary mode at its own wavevectors.", "The remaining notes are on the crystal's structure and ground state.", "Another structure of this formula, one from Alexandria in space group R3, lies 17 meV per atom below the crystal."]}, "run_times": {"this_property": ["Drawing of randomly displaced supercells: 3 s on 4 vCPUs (AMD EPYC).", "r²SCAN single point, 68 runs: from 7 s (80 atoms, 4 k-points) to 24 s (100 atoms, 2×2×2 k-mesh) on 16 vCPUs, summing to 14 min.", "r²SCAN single point, 6 runs (60 atoms, 4 k-points): 11 to 16 s each on 4 vCPUs (AMD EPYC), summing to 72 s.", "r²SCAN DFPT permittivity and Born charges with their ground state (20 atoms, 81 k-points, further k-points of its own for the field's response): 15 s on 16 vCPUs (AMD EPYC).", "phono3py and FourPhonon, phonon Boltzmann transport with three-phonon scattering and randomly sampled four-phonon processes, after a fit of force constants to given forces (20 atoms, 375 three-phonon q-points): 4.3 min on 16 vCPUs (Intel Xeon).", "Together these used 5.2 vCPU-hours."]}}